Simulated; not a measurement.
{"formula": "Ba3InS4Cl", "space_group": "I4/mcm", "property": "dielectric response", "method": {"name": "r²SCAN perturbation theory for the field, and r²SCAN+rVV10 finite displacements for the vibrations, at 0 K", "program": "dft", "known_error": "In our tests against measurements, in r²SCAN, electronic permittivities of main-group and closed-shell compounds were typically 4% too high (65 crystals), and static ones under 20 were 4% off (85, mostly measured at room temperature)."}, "notes": ["The indices and the reflectance, at normal incidence, hold well below the gap and above the vibrations, and the polarisability is by Clausius and Mossotti's relation. A single permittivity is a mean over directions, and the single index and the reflectance follow from the mean electronic permittivity. The principal indices are listed lowest first, and the birefringence is their spread.", "Tensors have x along a and y in the plane of a and b, and a Born tensor is that of the atom at its site's listed position, with a row for each direction of the field. An element's sites are numbered in the structure's order.", "The listed frequencies are harmonic, at Γ and transverse, with each degenerate set given once. Stability away from Γ wasn't calculated.", "The remaining notes are on the crystal's structure and ground state.", "The gap in r²SCAN+rVV10 is typically 20 to 30% too narrow, by our tests."], "structure": {"cell": {"a": 8.335, "c": 14.435}, "sites": [["Ba", "4a", 0, 0, 0.25], ["Ba", "8h", 0.1533, 0.6533, 0], ["In", "4b", 0, 0.5, 0.25], ["S", "16l", 0.1597, 0.6597, 0.3574], ["Cl", "4c", 0, 0, 0]], "relaxed_in": "r²SCAN+rVV10", "starting_structure": "a measured one from the Crystallography Open Database"}, "values": {"static_permittivity": 16.9, "electronic_permittivity": 4.71, "ionic_permittivity": 12.2, "refractive_index": 2.17, "principal_refractive_indices": [2.148, 2.148, 2.214], "birefringence": 0.067, "reflectance_below_the_gap": 0.136, "electronic_polarisability_Å3_per_formula_unit": 33.1, "static_permittivity_tensor": [[15.0, 0, 0], [0, 15.0, 0], [0, 0, 20.6]], "electronic_permittivity_tensor": [[4.61, 0, 0], [0, 4.61, 0], [0, 0, 4.9]], "born_charges_e": [{"site": "Ba1", "mean": 2.73, "tensor": [[2.88, 0, 0], [0, 2.88, 0], [0, 0, 2.42]]}, {"site": "Ba2", "mean": 2.7, "tensor": [[2.62, 0.33, 0], [0.33, 2.62, 0], [0, 0, 2.86]]}, {"site": "In", "mean": 2.7, "tensor": [[2.47, 0, 0], [0, 2.47, 0], [0, 0, 3.14]]}, {"site": "S", "mean": -2.32, "tensor": [[-2.23, -0.27, -0.31], [-0.27, -2.23, -0.31], [-0.3, -0.3, -2.5]]}, {"site": "Cl", "mean": -1.54, "tensor": [[-1.67, 0.1, 0], [-0.1, -1.67, 0], [0, 0, -1.29]]}], "infrared_active_frequencies_cm-1": [44, 60, 80, 100, 111, 122, 135, 136, 157, 177, 188, 341, 347], "permittivity_that_each_adds": [2.92, 1.96, 0.01, 0.32, 1.35, 1.33, 1.64, 1.63, 0.1, 0.32, 0.0, 0.33, 0.25], "other_optical_frequencies_cm-1": [46, 53, 56, 63, 77, 83, 94, 96, 108, 113, 115, 119, 120, 122, 148, 155, 170, 175, 190, 198, 328, 354, 358, 358], "highest_polar_longitudinal_frequency_cm-1": 379}, "ground_state": {"method": "r²SCAN+rVV10", "program": "dft", "energy_above_hull_meV_per_atom": 0, "magnetic_order": "none"}, "notes_on_the_results": {"notes": ["Of the 12.2 that the ions add to the mean permittivity, 2.92 comes from the vibration at 44 cm⁻¹ (kinetic energy 67% Ba and 25% Cl), 1.96 from that at 60 cm⁻¹ (93% Ba) and 1.64 from that at 135 cm⁻¹ (62% S and 34% Ba). The polar vibrations' mean frequency, weighted by what each adds and taken over inverse squares, is 70 cm⁻¹.", "The lowest optical vibration's kinetic energy is 67% Ba and 25% Cl, and the highest one's 99% S.", "The structure's symmetry forbids piezoelectricity."]}, "run_times": {"this_property": ["r²SCAN+rVV10 finite-difference Γ-point phonons with their ground state (18 atoms, 16 k-points): 51 s on 16 vCPUs (Intel Xeon).", "r²SCAN DFPT permittivity and Born charges with their ground state (18 atoms, 16 k-points, further k-points of its own for the field's response): 18 s on 16 vCPUs (Intel Xeon).", "Together these used 18 vCPU-minutes."]}}